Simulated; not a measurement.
{"formula": "LaCo3O6", "space_group": "C2/m", "property": "electronic permittivity and Born charges", "method": {"name": "HSE06 perturbation theory, with the ions held, on the structure from r²SCAN+U (U = 2.3 eV on Co)", "program": "dft", "known_error": "In our tests of HSE06 on 19 crystals without moments, the electronic permittivity was typically 2% from the measured one, and at worst 35% too low."}, "notes": ["The indices and the reflectance, at normal incidence, hold well below the gap and above the vibrations, and the polarisability is by Clausius and Mossotti's relation. A single permittivity is a mean over directions, and the single index and the reflectance follow from the mean electronic permittivity. The principal indices are listed lowest first, and the birefringence is their spread.", "Tensors have x along a and y in the plane of a and b, and a Born tensor is that of the atom at its site's listed position, with a row for each direction of the field. An element's sites are numbered in the structure's order.", "The structure's stability wasn't tested in HSE06.", "The remaining notes are on the crystal's structure and ground state.", "In a compound of low-spin Fe, Co or Ni without moments, the gap in r²SCAN+U can be too wide as well as too narrow."], "values": {"electronic_permittivity": 4.89, "refractive_index": 2.21, "principal_refractive_indices": [2.02, 2.3, 2.3], "birefringence": 0.281, "reflectance_below_the_gap": 0.142, "electronic_polarisability_Å3_per_formula_unit": 15.6, "electronic_permittivity_tensor": [[5.29, 0, 0], [0, 5.29, 0], [0, 0, 4.08]], "born_charges_e": [{"site": "La", "mean": 4.58, "tensor": [[3.33, 0, 0.01], [0, 3.32, 0], [0.01, 0, 7.09]]}, {"site": "Co1", "mean": 2.41, "tensor": [[3.45, 0, 0.02], [0, 2.72, 0], [-0.05, 0, 1.05]]}, {"site": "Co2", "mean": 2.41, "tensor": [[2.91, 0, -0.01], [0, 3.27, 0], [0.02, 0, 1.05]]}, {"site": "O1", "mean": -1.99, "tensor": [[-2.3, 0, 0.53], [0, -1.94, 0], [0.51, 0, -1.72]]}, {"site": "O2", "mean": -1.96, "tensor": [[-2.0, -0.13, -0.27], [-0.18, -2.18, -0.46], [-0.26, -0.44, -1.7]]}]}, "structure": {"cell": {"a": 4.897, "b": 8.479, "c": 5.813, "beta": 106.19}, "sites": [["La", "2a", 0, 0, 0], ["Co", "2d", 0, 0.5, 0.5], ["Co", "4h", 0, 0.1679, 0.5], ["O", "4i", 0.2261, 0, 0.6787], ["O", "8j", 0.2262, 0.3332, 0.6801]], "relaxed_in": "r²SCAN+U (U = 2.3 eV on Co)", "starting_structure": "a guess, made by putting other elements into another crystal's structure, and relaxing or resizing it with learned potentials"}, "ground_state": {"method": "r²SCAN+U", "program": "dft", "energy_above_hull_meV_per_atom": 6, "magnetic_order": "none"}, "run_times": {"this_property": ["HSE06 single point (10 atoms, 45 k-points): 17 s on 16 vCPUs (Intel Xeon).", "HSE06 DFPT permittivity and Born charges with their ground state (10 atoms, 45 k-points, further k-points of its own for the field's response): 33 s on 16 vCPUs (AMD EPYC).", "Together these used 13 vCPU-minutes."]}}